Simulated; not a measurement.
{"series": "La on Ge's site in different crystals", "what_changes": "the host, in order of its band gap", "about": "These values are gathered from the members' own records, and the series may have further members that aren't given here. A pair of members is compared in the methods that have both. The methods disagree on it if two put it in opposite orders, each by more than any stated margin, and it's otherwise too close to tell if one is within that margin. Signs are counted likewise. A percentage is null where the mean size is within the margin. Agreement between methods doesn't show that they're right.", "quantities": [{"quantity": "the donor level, at which it stops being positive, in eV below the conduction-band bottom", "methods_and_checks": ["Each member is one guest atom in a supercell at one k-point, corrected for the cell's size, and usually by a larger cell in r²SCAN, which in narrow gaps has four. With VASP its structures were searched for in PBEsol and relaxed in r²SCAN, with rVV10 where that is named. The hybrids HSE06 and DD-RSH-CAM, in our DFT code, start mainly from those and from each other's, and r²SCAN's levels are set against HSE06's band edges, so the three aren't independent. Spin–orbit coupling is left out. Where an element has several sites, members may be on different ones. A value that isn't settled is left out, and the members' own records have further doubts. On 104 measured levels r²SCAN was 14% of the gap off on average, which passed our mark. It missed on 3d metals on a site and in Ge. On 105 measured levels HSE06 was 13% of the gap off on average, which passed our mark. It missed on 3d metals on a site, on interstitials and in Ge. On 98 measured levels DD-RSH-CAM was 16% of the gap off on average, which passed our mark. It missed on 3d metals on a site, on interstitials, in Ge, on single acceptors, on interstitial hydrogen and on 3d metals. The tests of the method as it's run here weren't blind: the calculation, and our rules for which values count, were refined after results on those cases had been seen, though nothing was fitted to them. In earlier blind tests against measurement, all three passed our mark on hydrogen and missed it on single donors, and r²SCAN passed it on 3d metals and missed it on single acceptors. A level in the gap is never negative, so the tally of signs says nothing here."], "members": [{"member": "GeTe (R3m)", "note": "A hydrogen-like model gives it in each method.", "r²SCAN+rVV10": 0.0, "HSE06": 0.0, "DD-RSH-CAM": 0.0}, {"member": "GeSi3 (P-4m2)", "note": "It is (+1/−1) in HSE06.", "r²SCAN": 0.44, "HSE06": 0.49, "DD-RSH-CAM": 0.47}, {"member": "GeSi (F-43m)", "r²SCAN": 0.78, "HSE06": 0.79, "DD-RSH-CAM": 0.72}, {"member": "GeSe (Pnma)", "note": "A hydrogen-like model gives it in each method.", "r²SCAN+rVV10": 0.01, "HSE06": 0.01, "DD-RSH-CAM": 0.01}, {"member": "Ge4Se3S (P-1)", "note": "A hydrogen-like model gives it in each method.", "r²SCAN+rVV10": 0.01, "HSE06": 0.01, "DD-RSH-CAM": 0.01}, {"member": "Ge4SeS3 (P-1)", "note": "A hydrogen-like model gives it in each method.", "r²SCAN+rVV10": 0.03, "HSE06": 0.03, "DD-RSH-CAM": 0.03}, {"member": "GeSe2 (I-42d)", "note": "It is (+1/−1) in HSE06 and DD-RSH-CAM. It rests on a trapped carrier's orbital in r²SCAN+rVV10.", "r²SCAN+rVV10": 1.59, "HSE06": 1.47, "DD-RSH-CAM": 1.67}, {"member": "GeO2 (P4_2/mnm)", "note": "None was found in r²SCAN. None is counted, though there may be one, in HSE06.", "DD-RSH-CAM": 3.81}], "agreement": {"margin": 0.05, "all methods": {"on_each_member's_sign": {"agree": 3, "disagree": 0, "too_close_to_tell": 4}, "on_each_pair's_order": {"agree": 15, "disagree": 0, "too_close_to_tell": 6}}, "HSE06 against DD-RSH-CAM": {"on_each_member's_sign": {"agree": 3, "disagree": 0, "too_close_to_tell": 4}, "on_each_pair's_order": {"agree": 15, "disagree": 0, "too_close_to_tell": 6}, "mean_difference": -0.0157, "mean_absolute_difference_as_percent_of_the_mean_size": 10.0, "mean_absolute_difference_in_changes_between_members_as_percent_of_their_mean_size": 12.3}, "r²SCAN+rVV10 against DD-RSH-CAM": {"on_each_member's_sign": {"agree": 1, "disagree": 0, "too_close_to_tell": 4}, "on_each_pair's_order": {"agree": 4, "disagree": 0, "too_close_to_tell": 6}, "mean_difference": -0.016, "mean_absolute_difference_as_percent_of_the_mean_size": 4.7, "mean_absolute_difference_in_changes_between_members_as_percent_of_their_mean_size": 4.8}, "r²SCAN against DD-RSH-CAM": {"on_each_member's_sign": {"agree": 2, "disagree": 0}, "on_each_pair's_order": {"agree": 1, "disagree": 0}, "mean_difference": 0.015, "mean_absolute_difference_as_percent_of_the_mean_size": 7.6, "mean_absolute_difference_in_changes_between_members_as_percent_of_their_mean_size": 36.0}}}, {"quantity": "the acceptor level, at which it turns negative, in eV above the valence-band top", "methods_and_checks": ["Each member is one guest atom in a supercell at one k-point, corrected for the cell's size, and usually by a larger cell in r²SCAN, which in narrow gaps has four. With VASP its structures were searched for in PBEsol and relaxed in r²SCAN, with rVV10 where that is named. The hybrids HSE06 and DD-RSH-CAM, in our DFT code, start mainly from those and from each other's, and r²SCAN's levels are set against HSE06's band edges, so the three aren't independent. Spin–orbit coupling is left out. Where an element has several sites, members may be on different ones. A value that isn't settled is left out, and the members' own records have further doubts. On 104 measured levels r²SCAN was 14% of the gap off on average, which passed our mark. It missed on 3d metals on a site and in Ge. On 105 measured levels HSE06 was 13% of the gap off on average, which passed our mark. It missed on 3d metals on a site, on interstitials and in Ge. On 98 measured levels DD-RSH-CAM was 16% of the gap off on average, which passed our mark. It missed on 3d metals on a site, on interstitials, in Ge, on single acceptors, on interstitial hydrogen and on 3d metals. The tests of the method as it's run here weren't blind: the calculation, and our rules for which values count, were refined after results on those cases had been seen, though nothing was fitted to them. In earlier blind tests against measurement, all three passed our mark on hydrogen and missed it on single donors, and r²SCAN passed it on 3d metals and missed it on single acceptors. A level in the gap is never negative, so the tally of signs says nothing here."], "members": [{"member": "GeTe (R3m)", "note": "None is counted, though there may be one, in each method."}, {"member": "GeSi3 (P-4m2)", "note": "It is (+1/−1) in HSE06.", "r²SCAN": 0.49, "HSE06": 0.43, "DD-RSH-CAM": 0.42}, {"member": "GeSi (F-43m)", "r²SCAN": 0.48, "HSE06": 0.42, "DD-RSH-CAM": 0.4}, {"member": "GeSe (Pnma)", "note": "None is counted, though there may be one, in each method."}, {"member": "Ge4Se3S (P-1)", "note": "None is counted, though there may be one, in each method."}, {"member": "Ge4SeS3 (P-1)", "note": "None is counted, though there may be one, in each method."}, {"member": "GeSe2 (I-42d)", "note": "It is (+1/−1) in HSE06 and DD-RSH-CAM. It rests on a trapped carrier's orbital in r²SCAN+rVV10.", "r²SCAN+rVV10": 0.88, "HSE06": 0.97, "DD-RSH-CAM": 1.18}, {"member": "GeO2 (P4_2/mnm)", "r²SCAN": 1.17, "HSE06": 0.76, "DD-RSH-CAM": 1.7}], "agreement": {"margin": 0.05, "all methods": {"on_each_member's_sign": {"agree": 4, "disagree": 0}, "on_each_pair's_order": {"agree": 4, "disagree": 1, "too_close_to_tell": 1}}, "DD-RSH-CAM against HSE06": {"on_each_member's_sign": {"agree": 4, "disagree": 0}, "on_each_pair's_order": {"agree": 4, "disagree": 1, "too_close_to_tell": 1}, "mean_difference": 0.28, "mean_absolute_difference_as_percent_of_the_mean_size": 45.7, "mean_absolute_difference_in_changes_between_members_as_percent_of_their_mean_size": 156.6}, "r²SCAN against HSE06": {"on_each_member's_sign": {"agree": 3, "disagree": 0}, "on_each_pair's_order": {"agree": 2, "disagree": 0, "too_close_to_tell": 1}, "mean_difference": 0.177, "mean_absolute_difference_as_percent_of_the_mean_size": 32.9, "mean_absolute_difference_in_changes_between_members_as_percent_of_their_mean_size": 102.9}}}, {"quantity": "formation energy from the elements at 0 K, with the Fermi level in mid-gap, in eV", "methods_and_checks": ["The guest comes from its element at 0 K, and any atom that it replaces returns to its own, so no compound limits their chemical potentials. The Fermi level is in the middle of HSE06's gap, and each method has its own lowest charge there. The elements have r²SCAN's structures and magnetic orders in each method, but for weak moments and moves worth under 0.05 eV, and any change that r²SCAN found in a larger supercell is added in each. Unless it's noted otherwise, the r²SCAN and rev-vdW-DF2 values are VASP's, shifted by our DFT code's difference from it on single points in r²SCAN. The HSE06 value comes from the same code and supercells as its levels, with no dispersion forces. The rev-vdW-DF2 value comes from single points in VASP on r²SCAN's structures and spins, at each charge within 0.5 eV of the lowest in r²SCAN. HSE06's and rev-vdW-DF2's formation energies haven't been checked against measurements."], "members": [{"member": "GeTe (R3m)", "note": "HSE06's value rests on elemental La, and a hybrid is poorly suited to a metal with partly filled d bands.", "r²SCAN+rVV10": -2.96, "HSE06": -2.93, "rev-vdW-DF2": -2.31}, {"member": "GeSi3 (P-4m2)", "note": "The charge in mid-gap is +1 in r²SCAN, −1 in HSE06, −1 in rev-vdW-DF2. HSE06's value rests on elemental La, and a hybrid is poorly suited to a metal with partly filled d bands.", "r²SCAN": 2.43, "HSE06": 2.49, "rev-vdW-DF2": 2.23}, {"member": "GeSi (F-43m)", "note": "HSE06's value rests on elemental La, and a hybrid is poorly suited to a metal with partly filled d bands.", "r²SCAN": 2.35, "HSE06": 2.37, "rev-vdW-DF2": 1.94}, {"member": "GeSe (Pnma)", "note": "HSE06's value rests on elemental La, and a hybrid is poorly suited to a metal with partly filled d bands.", "r²SCAN+rVV10": -4.32, "HSE06": -4.23, "rev-vdW-DF2": -3.68}, {"member": "Ge4Se3S (P-1)", "note": "HSE06's value rests on elemental La, and a hybrid is poorly suited to a metal with partly filled d bands.", "r²SCAN+rVV10": -4.37, "HSE06": -4.27, "rev-vdW-DF2": -3.71}, {"member": "Ge4SeS3 (P-1)", "note": "HSE06's value rests on elemental La, and a hybrid is poorly suited to a metal with partly filled d bands.", "r²SCAN+rVV10": -4.46, "HSE06": -4.35, "rev-vdW-DF2": -3.76}, {"member": "GeSe2 (I-42d)", "note": "HSE06's value rests on elemental La, and a hybrid is poorly suited to a metal with partly filled d bands.", "r²SCAN+rVV10": -2.77, "HSE06": -2.52, "rev-vdW-DF2": -2.37}, {"member": "GeO2 (P4_2/mnm)", "note": "HSE06's value rests on elemental La, and a hybrid is poorly suited to a metal with partly filled d bands. The shift of VASP's values is 0.28 eV downwards.", "r²SCAN": 0.97, "HSE06": 0.77, "rev-vdW-DF2": 1.39}], "agreement": {"margin": 0.1, "all methods": {"on_each_member's_sign": {"agree": 8, "disagree": 0}, "on_each_pair's_order": {"agree": 23, "disagree": 0, "too_close_to_tell": 5}}, "rev-vdW-DF2 against HSE06": {"on_each_member's_sign": {"agree": 8, "disagree": 0}, "on_each_pair's_order": {"agree": 24, "disagree": 0, "too_close_to_tell": 4}, "mean_difference": 0.3, "mean_absolute_difference_as_percent_of_the_mean_size": 15.8, "mean_absolute_difference_in_changes_between_members_as_percent_of_their_mean_size": 13.6}, "r²SCAN+rVV10 against HSE06": {"on_each_member's_sign": {"agree": 5, "disagree": 0}, "on_each_pair's_order": {"agree": 8, "disagree": 0, "too_close_to_tell": 2}, "mean_difference": -0.116, "mean_absolute_difference_as_percent_of_the_mean_size": 3.2, "mean_absolute_difference_in_changes_between_members_as_percent_of_their_mean_size": 9.2}, "r²SCAN against HSE06": {"on_each_member's_sign": {"agree": 3, "disagree": 0}, "on_each_pair's_order": {"agree": 2, "disagree": 0, "too_close_to_tell": 1}, "mean_difference": 0.04, "mean_absolute_difference_as_percent_of_the_mean_size": 5.0, "mean_absolute_difference_in_changes_between_members_as_percent_of_their_mean_size": 15.1}}}]}